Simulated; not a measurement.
{"material": "amorphous SiO₂/largely crystalline HfO₂ with an oxide layer of 75% U and 25% Al", "family": "dipole layers between amorphous silica and largely crystalline hafnia", "design": {"dopant": "U", "codopant": "Al", "share": 25}, "added_cations_1e14_per_cm2": {"Al": 1.81, "U": 5.44}, "method": "Learned potentials made this structure. NEP89 quenched the two films, and PET-MAD relaxed them, and then, with every mass set to 25 u, melted the middle of the stack at 5000 K, held it at 3200 K for 4.5 ps, cooled it to 1400 K in 9 ps and then to 100 K, and relaxed it. r²SCAN at 500 eV (PAW, Γ point, dipole correction) then relaxed it for up to 12 steps, towards 0.12 eV/Å. Atoms tagged 0 stayed where the potentials put them, and those tagged 2 moved as one body. The undoped stacks' and crystalline oxides' values were calculated beforehand in the DFT code, with the same PAW files. A threshold shift is the vacuum step of a blank, which is the same stack with a layer of HfO₂, less this stack's.", "check_against_measurements": "This method missed its check: for six elements, differences between mean shifts were 0.32 V off, where 0.25 was allowed and predicting no change gives 0.44. That supports a large change's direction, and not its size. The other quantities are unchecked. Measured with Al alone, in other stacks: +40 mV for each 10¹⁴/cm² (Suarez-Segovia et al., IEEE Electron Device Letters), and +0.12 V for 0.56 nm of its oxide (Zheng et al., IEEE Transactions on Electron Devices, 2022). No measured shift was compared for U.", "limits": "There is no silicon channel, gate metal or fixed charge, and the layer was put at the interface by hand. The potentials have no explicit long-range electrostatics. PET-MAD's energies favour large dipoles more than r²SCAN's do, so it probably exaggerates differences between layers. The slab's free faces can set its gap. The melt's height is fixed by an assumed volume for each oxide, which the added thickness mostly repeats.", "note": "This is one small glass. Its step scatters from glass to glass by 0.6 to 1.2 V, depending on the layer, so only the mean of many is a prediction. A state's shares are as the DFT code divides it among the atoms, and another division would give other shares.", "zero_of_the_shifts": "The blank only adds HfO₂ to HfO₂, which should shift nothing, yet its vacuum step lies 0.26 ± 0.05 V from that of the stack with no layer, for an unknown cause. So the zero of these shifts is unsure by about that much, and those from the blank were mostly more negative than the measured ones. This layer's mean shift is negative from the blank and positive from the stack with no layer, so the calculation doesn't show which way it moves a threshold.", "threshold_shift_of_all_cells_V": {"mean": -0.113, "standard_error": 0.063, "cells": 118, "mean_from_the_stack_with_no_layer": 0.161}, "r2SCAN": {"vacuum_step_hafnia_less_silica_eV": -0.685, "slab_gap_eV": 0.666, "highest_filled_state_shares": {"O": 0.95, "Si": 0.0, "Hf": 0.05, "U": 0.0, "Al": 0.0}, "lowest_empty_state_shares": {"O": 0.09, "Si": 0.0, "Hf": 0.0, "U": 0.91, "Al": 0.0}, "threshold_shift_V": -0.46, "largest_force_left_eV_per_angstrom": 0.081, "dopants": {"Al": {"effective_coordination_number": 3.97, "oxygen_bond_angstrom": 1.779, "share_of_its_oxygens_on_Si": 0.25, "share_of_its_oxygens_on_Hf": 0.5}, "U": {"effective_coordination_number": 4.94, "oxygen_bond_angstrom": 2.041, "share_of_its_oxygens_on_Si": 0.19, "share_of_its_oxygens_on_Hf": 0.58}}, "Si_O_Si_bridges": 41, "oxygens_on_one_Si": 14, "O_O_bonds": 0}, "structure_from_the_learned_potentials": {"cell_angstrom": [10.5, 10.5, 30.0], "elements": "O O O O O O O O O Si O O Si Si O Si Si Si O O O O O O O Si O O O O O Si O O O O O O O O O O Si Si Si O Si O O O Si O O O Si Si O O Si Si Si O Si O Si Si O O Si O Si Si O Hf O O Hf Hf Hf O O Hf Hf O O O O Hf O O O O Hf Hf Hf Hf Hf O O O O Hf Hf O O O Hf O Hf O O O Hf Hf O O Hf O O Hf O Hf O O O Hf Hf O O O O O O Hf O O O O O O O O O O U O U Al O O O O O O O O O O U O O O O Al O O O U O O O U U", "tags": "01101110110101000101001000100111001000011100110111111101000100000100111121112212122111121122111111222112222212221121222222121221111122122212111111111111111111111111111111111", "positions_angstrom": [[2.528, 2.356, 7.797], [2.198, 7.621, 10.962], [9.312, 0.829, 10.189], [9.384, 2.866, 5.524], [2.296, 2.194, 12.546], [2.668, 4.395, 11.116], [7.949, 5.417, 12.202], [5.701, 1.542, 8.182], [2.762, 6.066, 13.554], [2.321, 8.545, 9.622], [9.777, 0.232, 5.794], [4.06, 2.197, 10.409], [1.121, 2.605, 8.571], [8.905, 9.322, 15.087], [4.651, 5.591, 5.254], [5.046, 5.304, 8.408], [5.757, 1.38, 6.569], [10.05, 9.958, 9.737], [10.267, 6.33, 7.609], [9.355, 2.593, 15.84], [6.161, 8.542, 7.912], [0.676, 4.146, 8.414], [9.5, 10.193, 16.273], [8.3, 8.687, 6.242], [2.06, 7.514, 8.395], [2.782, 2.344, 6.178], [6.673, 1.79, 10.437], [6.246, 7.569, 5.469], [6.214, 5.723, 7.376], [9.603, 8.906, 10.892], [1.199, 9.754, 9.643], [9.007, 4.631, 11.322], [2.756, 3.814, 5.49], [6.211, 10.37, 6.095], [5.871, 9.884, 12.736], [10.495, 1.789, 7.729], [9.468, 9.701, 8.248], [2.093, 6.323, 6.085], [4.251, 1.66, 5.956], [3.869, 9.045, 9.403], [1.416, 2.263, 10.104], [6.253, 8.548, 10.491], [6.706, 8.83, 6.415], [8.045, 3.649, 6.11], [6.292, 8.458, 12.101], [6.27, 7.389, 15.091], [3.29, 5.213, 6.073], [10.409, 7.122, 12.598], [1.984, 1.407, 15.552], [4.851, 6.631, 9.315], [2.655, 2.725, 11.087], [5.541, 3.998, 9.248], [6.688, 8.792, 17.609], [0.045, 4.61, 11.92], [1.117, 7.121, 7.124], [8.157, 1.593, 11.056], [1.428, 1.684, 5.529], [7.371, 4.934, 5.282], [9.78, 4.975, 8.376], [10.042, 4.009, 15.501], [6.162, 5.963, 5.771], [6.855, 2.518, 6.134], [9.676, 9.382, 6.677], [8.59, 4.231, 7.55], [10.389, 1.69, 6.098], [5.28, 8.206, 9.243], [3.717, 4.89, 7.603], [0.492, 8.458, 6.432], [6.853, 0.428, 13.562], [9.211, 5.318, 9.845], [5.448, 2.39, 9.565], [9.458, 8.424, 12.416], [3.568, 9.048, 24.746], [2.845, 7.99, 16.993], [7.101, 2.601, 20.67], [7.29, 7.882, 20.638], [1.818, 2.647, 24.316], [1.819, 7.896, 24.313], [9.73, 1.367, 17.372], [7.07, 6.607, 24.682], [4.969, 3.464, 19.728], [3.568, 5.232, 23.215], [5.319, 7.896, 24.314], [3.483, 8.367, 15.118], [3.766, 3.28, 14.484], [0.88, 3.821, 14.603], [7.086, 5.354, 21.044], [0.072, 10.483, 23.215], [0.782, 2.68, 17.783], [9.102, 8.189, 18.78], [0.066, 3.798, 24.739], [5.317, 9.363, 22.926], [10.455, 4.18, 19.022], [5.208, 1.608, 20.562], [5.56, 6.774, 20.681], [9.818, 6.94, 17.241], [7.052, 4.037, 19.214], [5.715, 0.664, 18.906], [0.069, 6.608, 24.682], [3.57, 1.358, 24.688], [1.819, 4.112, 22.924], [7.65, 6.151, 14.045], [0.095, 9.478, 19.598], [8.821, 9.367, 22.922], [1.821, 1.385, 22.734], [8.822, 6.638, 22.728], [8.818, 2.645, 24.309], [0.07, 9.05, 24.74], [8.952, 1.682, 20.623], [7.066, 3.796, 24.735], [5.315, 1.384, 22.728], [7.07, 1.357, 24.679], [8.981, 6.704, 20.506], [1.63, 6.73, 20.519], [5.318, 6.635, 22.73], [5.65, 5.754, 18.868], [5.317, 2.646, 24.309], [8.818, 4.115, 22.921], [8.824, 1.387, 22.726], [0.068, 5.232, 23.214], [1.821, 6.634, 22.73], [7.069, 10.48, 23.213], [10.366, 2.937, 20.572], [3.569, 3.799, 24.741], [9.778, 9.377, 13.674], [7.068, 5.232, 23.214], [3.569, 10.481, 23.219], [0.031, 5.4, 21.116], [5.379, 7.24, 12.629], [10.466, 7.959, 21.009], [0.926, 7.878, 16.74], [8.579, 5.392, 18.919], [1.822, 9.36, 22.922], [8.82, 7.898, 24.31], [4.573, 1.4, 16.409], [3.568, 6.607, 24.686], [0.069, 1.357, 24.685], [5.316, 4.113, 22.919], [2.0, 4.421, 19.446], [7.069, 9.048, 24.739], [6.991, 0.025, 21.007], [8.944, 4.948, 14.748], [10.346, 0.178, 21.103], [8.826, 7.691, 15.474], [2.613, 1.431, 17.399], [5.992, 4.976, 14.504], [3.752, 4.886, 18.718], [3.534, 9.56, 19.69], [3.911, 6.21, 16.438], [2.89, 6.77, 18.677], [0.855, 0.195, 18.128], [6.211, 1.761, 14.166], [8.851, 0.316, 19.014], [3.658, 5.856, 20.936], [8.725, 2.84, 18.633], [2.006, 8.744, 19.99], [0.342, 6.363, 18.948], [8.711, 3.078, 11.2], [4.541, 6.74, 14.559], [3.212, 1.65, 19.136], [7.475, 9.994, 14.719], [3.557, 3.589, 17.161], [8.004, 0.815, 12.457], [2.107, 2.649, 14.213], [3.85, 0.136, 21.059], [3.366, 9.699, 17.895], [7.84, 8.015, 12.623], [1.538, 5.92, 12.003], [4.931, 8.482, 19.849], [10.297, 4.963, 16.846], [6.425, 3.518, 17.207], [6.93, 9.533, 19.227], [5.312, 3.088, 15.64]]}, "structure_after_r2SCAN": {"cell_angstrom": [10.5, 10.5, 30.0], "elements": "O O O O O O O O O Si O O Si Si O Si Si Si O O O O O O O Si O O O O O Si O O O O O O O O O O Si Si Si O Si O O O Si O O O Si Si O O Si Si Si O Si O Si Si O O Si O Si Si O Hf O O Hf Hf Hf O O Hf Hf O O O O Hf O O O O Hf Hf Hf Hf Hf O O O O Hf Hf O O O Hf O Hf O O O Hf Hf O O Hf O O Hf O Hf O O O Hf Hf O O O O O O Hf O O O O O O O O O O U O U Al O O O O O O O O O O U O O O O Al O O O U O O O U U", "tags": "01101110110101000101001000100111001000011100110111111101000100000100111121112212122111121122111111222112222212221121222222121221111122122212111111111111111111111111111111111", "positions_angstrom": [[2.528, 2.356, 7.797], [2.032, 7.507, 10.975], [9.484, 0.894, 10.099], [9.384, 2.866, 5.524], [2.591, 2.102, 12.541], [2.798, 4.393, 11.341], [8.102, 5.466, 12.22], [5.701, 1.542, 8.182], [2.94, 6.479, 13.482], [2.321, 8.465, 9.674], [9.777, 0.232, 5.794], [4.166, 2.21, 10.378], [1.121, 2.605, 8.571], [9.339, 9.517, 15.006], [4.651, 5.591, 5.254], [5.046, 5.304, 8.408], [5.757, 1.38, 6.569], [10.163, 9.982, 9.677], [10.267, 6.33, 7.609], [10.196, 2.76, 15.619], [6.161, 8.542, 7.912], [0.676, 4.146, 8.414], [10.027, 10.43, 16.1], [8.3, 8.687, 6.242], [2.06, 7.514, 8.395], [2.782, 2.344, 6.178], [6.828, 1.855, 10.375], [6.246, 7.569, 5.469], [6.214, 5.723, 7.376], [9.758, 8.907, 10.822], [1.296, 9.766, 9.596], [9.052, 4.691, 11.23], [2.756, 3.814, 5.49], [6.211, 10.37, 6.095], [6.09, 9.99, 12.795], [10.495, 1.789, 7.729], [9.468, 9.701, 8.248], [2.093, 6.323, 6.085], [4.251, 1.66, 5.956], [3.88, 8.961, 9.519], [1.507, 2.345, 10.12], [6.337, 8.659, 10.462], [6.706, 8.83, 6.415], [8.045, 3.649, 6.11], [6.459, 8.598, 12.066], [6.758, 7.531, 14.86], [3.29, 5.213, 6.073], [10.299, 7.094, 12.767], [2.556, 1.673, 15.442], [4.919, 6.618, 9.353], [2.787, 2.731, 11.088], [5.591, 4.014, 9.234], [7.448, 8.963, 17.438], [0.174, 4.771, 11.621], [1.117, 7.121, 7.124], [8.322, 1.636, 10.963], [1.428, 1.684, 5.529], [7.371, 4.934, 5.282], [9.78, 4.975, 8.376], [10.709, 4.239, 15.328], [6.162, 5.963, 5.771], [6.855, 2.518, 6.134], [9.676, 9.382, 6.677], [8.59, 4.231, 7.55], [10.389, 1.69, 6.098], [5.32, 8.203, 9.27], [3.717, 4.89, 7.603], [0.492, 8.458, 6.432], [7.182, 0.499, 13.506], [9.084, 5.363, 9.768], [5.545, 2.413, 9.545], [9.632, 8.524, 12.358], [4.351, 9.198, 24.584], [3.481, 8.159, 16.94], [7.874, 2.803, 20.472], [8.043, 8.094, 20.522], [2.602, 2.797, 24.154], [2.603, 8.046, 24.152], [10.447, 1.556, 17.203], [7.854, 6.757, 24.52], [5.693, 3.593, 19.582], [4.352, 5.382, 23.053], [6.103, 8.045, 24.152], [4.116, 8.422, 15.039], [4.264, 3.658, 14.323], [1.464, 4.185, 14.227], [7.863, 5.551, 20.855], [0.856, 10.632, 23.053], [1.518, 2.85, 17.672], [9.827, 8.371, 18.654], [0.85, 3.948, 24.577], [6.101, 9.512, 22.764], [11.205, 4.364, 18.871], [6.033, 1.739, 20.445], [6.325, 6.968, 20.55], [10.479, 7.102, 17.137], [7.807, 4.229, 19.017], [6.39, 0.757, 18.754], [0.853, 6.758, 24.52], [4.354, 1.508, 24.526], [2.603, 4.261, 22.762], [8.258, 6.372, 13.988], [0.85, 9.653, 19.436], [9.605, 9.516, 22.76], [2.605, 1.535, 22.572], [9.606, 6.787, 22.566], [9.602, 2.795, 24.147], [0.853, 9.2, 24.578], [9.704, 1.841, 20.492], [7.85, 3.946, 24.573], [6.099, 1.533, 22.566], [7.854, 1.506, 24.517], [9.728, 6.881, 20.379], [2.383, 6.916, 20.371], [6.102, 6.784, 22.568], [6.376, 5.934, 18.727], [6.101, 2.796, 24.147], [9.602, 4.265, 22.759], [9.608, 1.536, 22.564], [0.852, 5.381, 23.052], [2.605, 6.783, 22.569], [7.853, 10.63, 23.051], [11.082, 3.128, 20.399], [4.353, 3.949, 24.58], [10.082, 9.542, 13.519], [7.852, 5.382, 23.052], [4.353, 10.631, 23.058], [0.8, 5.576, 20.929], [5.509, 7.372, 12.544], [11.24, 8.14, 20.839], [1.572, 8.088, 16.637], [9.322, 5.62, 18.707], [2.605, 9.51, 22.76], [9.604, 8.048, 24.148], [5.267, 1.578, 16.168], [4.352, 6.756, 24.524], [0.853, 1.507, 24.524], [6.1, 4.263, 22.758], [2.764, 4.585, 19.292], [7.853, 9.198, 24.577], [7.76, 0.265, 20.847], [9.517, 5.113, 14.685], [11.126, 0.356, 20.922], [9.348, 7.893, 15.435], [3.279, 1.586, 17.268], [6.586, 5.105, 14.514], [4.522, 5.021, 18.6], [4.324, 9.775, 19.504], [4.517, 6.297, 16.351], [3.626, 6.912, 18.553], [1.546, 0.331, 17.868], [6.667, 1.942, 13.982], [9.603, 0.507, 18.856], [4.437, 6.011, 20.775], [9.462, 3.05, 18.398], [2.78, 8.934, 19.759], [1.097, 6.538, 18.776], [8.861, 3.12, 11.208], [5.021, 6.748, 14.468], [3.838, 1.743, 19.008], [7.872, 10.159, 14.697], [4.203, 3.686, 17.012], [8.255, 0.766, 12.31], [2.691, 2.851, 14.091], [4.64, 0.294, 20.9], [4.099, 9.885, 17.704], [8.007, 8.17, 12.554], [1.626, 5.855, 12.306], [5.697, 8.648, 19.647], [11.079, 5.15, 16.648], [7.012, 3.772, 17.111], [7.704, 9.69, 19.064], [5.904, 3.268, 15.476]]}, "run_times": ["melt and quench of 2 cells with the learned potential PET-MAD, 64 runs (173 atoms): 2,999 to 6,741 s each on 4 vCPUs (AMD EPYC, Intel Xeon).", "r²SCAN relaxation, 126 runs (173 atoms): 633 to 6,068 s each on 16 vCPUs (AMD EPYC, Intel Xeon).", "HSE06 single point, 4 runs (173 atoms): 687 to 966 s each on 16 vCPUs (AMD EPYC, Intel Xeon)."]}